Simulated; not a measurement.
{"film": "amorphous TeO₂", "guest": "Ru", "method": "Plane-wave PAW DFT in our DFT code, at Γ, in fixed periodic cells with one added atom of the guest. Many starts were proposed by a learned potential, and r²SCAN found every structure here, with a cutoff of 330 eV, coarse grids and a held total spin. Energies are single points at those structures, with a free spin and the program's search for lower electronic states, in r²SCAN, r²SCAN+rVV10 and PBEsol at 570 eV, and in HSE06 and DD-PBE0 at 510 eV. (The cutoffs are smooth, and the program's warnings quote their upper ends, 10% higher.) Another method may prefer another site, spin or path than r²SCAN's. DD-PBE0 is PBE0 with 1/ε∞ of exact exchange, here 0.22. A full shell with a wide gap was tested for a magnetic state only in r²SCAN. There is no spin–orbit coupling, and no thermal or zero-point term. A cell's highest filled and lowest empty Kohn–Sham levels are given where they lie at the guest, shifted for its images, which can put them outside the gap.", "cells": "The film is modelled by 6 periodic cells, with no surface, which were chosen from 8 for a low energy and a wide gap. First the learned potential PET-MAD-S 1.6 quenched them from the melt at a median rate of about 50 K/ps, with springs to keep hot anions from pairing. r²SCAN, in an earlier build of our DFT code, then aged each by keeping whichever of over 100 local disturbances lowered it, and r²SCAN+rVV10 relaxed it to zero stress. This record uses 2 of them.", "check_against_measurements": "We found no measured energy of solution or charge level to check these against. Ten ions' bonds in silica, two silicate glasses and As₂Se₃ were a mean of 3.7% from those in X-ray absorption, and mostly too long, which missed our mark of 3%. The measured ions have compensating charges nearby, which these lack, and six are in a glass of another composition.", "known_errors": "Cells scatter by a median 0.14 eV, and in 10 trials another seed's first search moved the stablest energy by a mean of 0.15 eV (each about 6% of a typical one), and at worst by 0.65 eV. In cells four times as large, 9 energies at charge +1 moved by a mean of 0.02 eV (about 1%), 16 at +2 by 0.10 eV (2%), and 10 at higher charges by 0.25 eV (5%), and at worst by 0.53 eV. About a tenth of charged sites have a potential that is centred away from the guest, and can be further off. VASP's r²SCAN, at the same structures, differed from 21 energies of solution by a mean of 0.04 eV (1.5%). A search twice as hard found a site over 0.1 eV lower for 16 of 81 charges, and ended that much higher for 3. Real films have rarer and deeper sites, and other defects, than a few small cells do, and their density may differ.", "film_alone": {"atoms_in_a_cell": {"O": 68, "Te": 34}, "density_g_per_cm3": 5.61, "r²SCAN_permittivity_at_Γ_as_a_median_of_three_cells": {"static": 24.56, "optical": 4.49}, "gap_at_Γ_eV": {"r²SCAN": 3.12, "r²SCAN+rVV10": 3.09, "PBEsol": 2.74, "HSE06": 3.91, "DD-PBE0": 4.42}}, "definitions": "An energy of solution is that of moving one atom from its own crystal (hcp Ru, relaxed in each semilocal method on a dense mesh), or from the vacuum, to the lowest site found in a cell. Any electrons go to or from the middle of that method's gap. A real contact sets another Fermi level, and each eV higher adds the charge × 1 eV, so a negative energy needn't mean that the metal dissolves. A charge is the whole cell's, and needn't be the guest's oxidation state. Its images are corrected by Kumagai and Oba's scheme. Charges from −1 to +4 were tried. A learned potential relaxed over 100 starts in a cell, in its voids and its bonds, and at each charge r²SCAN relaxed the lowest few and some others. In cell 1 r²SCAN also started from low sites found there for Al and Mo. In cell 2 r²SCAN also started from low sites found there for Rh, W and Ni. The guest replaces no atom, so a slow reaction with the film could end lower. A charge has values only if r²SCAN leaves no loose electron, hole or spin in the film in at least half of the cells, though the film's own bonds may take up or give a pair of electrons. A level under 0 or over the gap lies in a band. Two of the film's atoms count as bonded up to 0.33 Å over their covalent radii's sum, unless both are Si, Ge, B or P and they share two or more N, O or C neighbours. A bond is listed as broken or made only if their distance also changes by over 0.5 Å, and a metal's contacts with metals, Si or Ge aren't listed.", "stablest_charge_at_mid-gap": {"r²SCAN": "+1", "r²SCAN+rVV10": "+2", "PBEsol": "+2", "HSE06": "+3", "DD-PBE0": "+3"}, "its_mean_energy_of_solution_eV": {"from_its_crystal": {"r²SCAN+rVV10": 0.86, "PBEsol": 1.03}, "from_the_free_atom": {"r²SCAN": -5.34, "r²SCAN+rVV10": -5.81, "PBEsol": -6.73, "HSE06": -4.78, "DD-PBE0": -4.83}}, "references'_moments_μB": {"the_free_atom": 4.0}, "mean_charge_levels_over_the_valence_edge_eV": {"r²SCAN": {"+4/+3": 1.03, "+3/+2": 1.52, "+2/+1": 1.54, "+1/0": 1.9, "0/−1": 2.08}, "r²SCAN+rVV10": {"+4/+3": 1.01, "+3/+2": 1.52, "+2/+1": 1.55, "+1/0": 1.88, "0/−1": 2.06}, "PBEsol": {"+4/+3": 0.95, "+3/+2": 1.29, "+2/+1": 1.52, "+1/0": 1.68, "0/−1": 1.89}, "HSE06": {"+4/+3": 1.59, "+3/+1": 1.98, "+1/0": 2.45, "0/−1": 2.65}, "DD-PBE0": {"+4/+3": 1.8, "+3/+1": 2.24, "+1/0": 2.68, "0/−1": 2.85}}, "methods_agree_on": {"the_stablest_charge": false, "the_sign_from_its_crystal": true, "the_sign_from_the_free_atom": true}, "by_charge": {"+1": {"mean_from_its_crystal_eV": {"r²SCAN+rVV10": 0.86, "PBEsol": 1.18}, "mean_from_the_free_atom_eV": {"r²SCAN": -5.34, "r²SCAN+rVV10": -5.81, "PBEsol": -6.59, "HSE06": -4.73, "DD-PBE0": -4.77}, "r²SCAN_lowest_sites": {"cell 1": {"charge_correction_in_that_eV": 0.07, "film's_bonds_changed": {"broken": {"Te–O": 4}, "made": {"Te–O": 5}}, "neighbours_Å": "O 2.00, O 2.00, O 2.00, O 2.09, O 2.17, Te 2.49", "guest's_Bader_charge_e": 1.32, "cell's_moment_μB": 1.0, "guest's_Hirshfeld_moment_μB": 0.82, "highest_filled_level": {"over_the_film's_valence_edge_eV": 0.69, "share_on_the_guest": 0.57}, "lowest_empty_level": {"over_the_film's_valence_edge_eV": 1.91, "share_on_the_guest": 0.65}}, "cell 2": {"charge_correction_in_that_eV": 0.06, "film's_bonds_changed": {"broken": {"Te–O": 3}, "made": {"Te–O": 1}}, "neighbours_Å": "O 1.96, O 2.04, O 2.04, O 2.13, O 2.32, Te 2.46", "guest's_Bader_charge_e": 1.23, "cell's_moment_μB": 1.0, "guest's_Hirshfeld_moment_μB": 0.82, "highest_filled_level": {"over_the_film's_valence_edge_eV": 0.97, "share_on_the_guest": 0.59}, "lowest_empty_level": {"over_the_film's_valence_edge_eV": 2.34, "share_on_the_guest": 0.65}}}}, "+2": {"mean_from_its_crystal_eV": {"r²SCAN": 0.95, "r²SCAN+rVV10": 0.86, "PBEsol": 1.03}, "mean_from_the_free_atom_eV": {"r²SCAN": -5.32, "r²SCAN+rVV10": -5.81, "PBEsol": -6.73, "HSE06": -4.65, "DD-PBE0": -4.73}, "r²SCAN_lowest_sites": {"cell 1": {"charge_correction_in_that_eV": 0.07, "film's_bonds_changed": {"broken": {"Te–O": 26}, "made": {"Te–O": 25}}, "guest's_Bader_charge_e": 1.38, "cell's_moment_μB": 0, "highest_filled_level": {"over_the_film's_valence_edge_eV": 1.16, "share_on_the_guest": 0.62}}, "cell 2": {"charge_correction_in_that_eV": 0.23, "film's_bonds_changed": {"broken": {"Te–O": 3}, "made": {"Te–O": 1}}, "neighbours_Å": "O 1.93, O 1.95, O 1.95, O 2.14, O 2.29, Te 2.60", "guest's_Bader_charge_e": 1.49, "cell's_moment_μB": 2.0, "guest's_Hirshfeld_moment_μB": 1.46, "highest_filled_level": {"over_the_film's_valence_edge_eV": 0.32, "share_on_the_guest": 0.54}, "lowest_empty_level": {"over_the_film's_valence_edge_eV": 1.33, "share_on_the_guest": 0.59}}}}, "+3": {"mean_from_its_crystal_eV": {"r²SCAN": 1.0, "r²SCAN+rVV10": 0.88, "PBEsol": 1.12}, "mean_from_the_free_atom_eV": {"r²SCAN": -5.28, "r²SCAN+rVV10": -5.79, "PBEsol": -6.65, "HSE06": -4.78, "DD-PBE0": -4.83}, "r²SCAN_lowest_sites": {"cell 1": {"charge_correction_in_that_eV": 0.24, "film's_bonds_changed": {"broken": {"Te–O": 26}, "made": {"Te–O": 25}}, "guest's_Bader_charge_e": 1.61, "cell's_moment_μB": 1.0, "guest's_Hirshfeld_moment_μB": 0.77, "highest_filled_level": {"over_the_film's_valence_edge_eV": 0.59, "share_on_the_guest": 0.62}, "lowest_empty_level": {"over_the_film's_valence_edge_eV": 1.75, "share_on_the_guest": 0.62}}, "cell 2": {"charge_correction_in_that_eV": 0.43, "film's_bonds_changed": {"broken": {"Te–O": 5}, "made": {"Te–O": 2}}, "neighbours_Å": "O 1.97, O 1.99, O 2.04, O 2.07, O 2.08, O 2.08", "guest's_Bader_charge_e": 1.61, "cell's_moment_μB": 1.0, "guest's_Hirshfeld_moment_μB": 0.8, "highest_filled_level": {"over_the_film's_valence_edge_eV": 0.67, "share_on_the_guest": 0.67}, "lowest_empty_level": {"over_the_film's_valence_edge_eV": 1.78, "share_on_the_guest": 0.65}}}}, "+4": {"mean_from_its_crystal_eV": {"r²SCAN": 1.53, "r²SCAN+rVV10": 1.42, "PBEsol": 1.54}, "mean_from_the_free_atom_eV": {"r²SCAN": -4.75, "r²SCAN+rVV10": -5.25, "PBEsol": -6.23, "HSE06": -4.42, "DD-PBE0": -4.43}, "r²SCAN_lowest_sites": {"cell 1": {"charge_correction_in_that_eV": 0.56, "film's_bonds_changed": {"broken": {"Te–O": 26}, "made": {"Te–O": 28}}, "neighbours_Å": "O 1.83, O 1.83, O 1.85, O 2.05, O 2.08", "guest's_Bader_charge_e": 1.75, "cell's_moment_μB": 0, "highest_filled_level": {"over_the_film's_valence_edge_eV": 0.78, "share_on_the_guest": 0.57}, "lowest_empty_level": {"over_the_film's_valence_edge_eV": 2.48, "share_on_the_guest": 0.33}}, "cell 2": {"charge_correction_in_that_eV": 0.77, "film's_bonds_changed": {"broken": {"Te–O": 4}, "made": {"Te–O": 1}}, "guest's_Bader_charge_e": 1.88, "cell's_moment_μB": 2.0, "guest's_Hirshfeld_moment_μB": 1.44, "highest_filled_level": {"over_the_film's_valence_edge_eV": 0.26, "share_on_the_guest": 0.58}, "lowest_empty_level": {"over_the_film's_valence_edge_eV": 1.15, "share_on_the_guest": 0.63}}}}}, "run_times": ["the guest's starting places, by geometry alone, 2 runs: 7 to 9 s each on 4 vCPUs (AMD EPYC).", "relaxations with a learned potential, and not DFT, 24 runs (103 atoms): 3 to 19 s each on one shared H100.", "relaxations at each charge, in r²SCAN at the searches' cutoff, in our DFT code (103 atoms): 439 s on one H100.", "relaxations at each charge, in r²SCAN at the searches' cutoff, in our DFT code, 14 runs (103 atoms): 665 to 8,641 s each on 4 vCPUs (AMD EPYC, Intel Xeon).", "relaxations of the film with the guest taken out, in r²SCAN at the searches' cutoff, in our DFT code, 6 runs (102 atoms): 273 to 1,308 s each on 4 vCPUs (AMD EPYC, AMD EPYC 9755, Intel Xeon).", "single points in r²SCAN, with the search for lower states, in our DFT code, 6 runs (102 atoms): 55 to 339 s each on 8 vCPUs (AMD EPYC 9755).", "single points in r²SCAN, then r²SCAN+rVV10, then PBEsol, with the search for lower states, in our DFT code, 14 runs (102 to 103 atoms): 82 to 1,043 s each on 8 vCPUs (AMD EPYC, AMD EPYC 9755, Intel Xeon).", "single points in HSE06, then DD-PBE0, with the search for lower states, in our DFT code, 2 runs (102 atoms): 13 to 18 s each on one H200.", "single points in HSE06, then DD-PBE0, with the search for lower states, in our DFT code, 12 runs (103 atoms): 30 to 76 s each on one H100.", "relaxations at each charge, in r²SCAN at the searches' cutoff, in our DFT code (103 atoms): 7,006 s on 16 vCPUs (Intel Xeon 6975P-C).", "the free atom in r²SCAN, in our DFT code (1 atoms): 29 s on 8 vCPUs (AMD EPYC).", "the free atom in r²SCAN+rVV10, in our DFT code (1 atoms): 34 s on 8 vCPUs (AMD EPYC).", "the free atom in PBEsol, in our DFT code (1 atoms): 9 s on 8 vCPUs (AMD EPYC).", "the free atom in HSE06, in our DFT code (1 atoms): 70 s on 8 vCPUs (AMD EPYC).", "the free atom in DD-PBE0, in our DFT code (1 atoms): 322 s on 8 vCPUs (Intel Xeon).", "the guest's own crystal, relaxed in r²SCAN, in our DFT code (2 atoms): 16 s on 8 vCPUs (AMD EPYC).", "the guest's own crystal, relaxed in r²SCAN+rVV10, in our DFT code (2 atoms): 17 s on 8 vCPUs (AMD EPYC).", "the guest's own crystal, relaxed in PBEsol, in our DFT code (2 atoms): 9 s on 8 vCPUs (AMD EPYC)."]}